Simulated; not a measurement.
{"formula": "Ta7Fe6B8", "space_group": "P6/m", "property": "plasma frequency and Fermi velocity", "method": {"name": "r²SCAN", "program": "The DFT code and BoltzTraP2 26.3.1", "known_error": "In our tests on 28 metals, its plasma frequencies missed the measured ones by 13% in the median and were mostly too high, most of all in the magnets Fe and FeSn, at 1.7 and 2.6 times the measured."}, "notes": ["BoltzTraP2 interpolated the bands from 1830 irreducible k-points. The sums over the Fermi surface are at 300 K, without spin–orbit coupling, averaged over magnetic domains. The plasma frequency is Drude's, unscreened. All electrons are taken to have one mean free path λ, which isn't calculated. Correlations that make electrons heavier are left out.", "These are the figures of the magnetic order that is given, and can change much with that order.", "The remaining notes are on the crystal's structure and ground state.", "r²SCAN puts the magnetic metals Cr, Fe and Co too low in energy beside many of their compounds, so one that has been made can seem unstable, most of all where that element is among its competing phases.", "r²SCAN can give a metal moments that are too large, or that the real one lacks, and can choose the wrong order."], "caution": "The crystal's structure or ground state is in some doubt; see the notes after the results.", "structure": {"cell": {"a": 9.048, "c": 3.18}, "sites": [["Ta", "1a", 0, 0, 0], ["Ta", "6j", 0.0842, 0.3772, 0], ["Fe", "6k", 0.161, 0.6453, 0.5], ["B", "2c", "1/3", "2/3", 0], ["B", "6k", 0.0716, 0.8422, 0.5]], "relaxed_in": "r²SCAN", "starting_structure": "a guess, made by putting other elements into another crystal's structure, and relaxing or resizing it with learned potentials"}, "values": {"plasma_frequency_eV": 1.51, "rms_fermi_velocity_1e5_m_per_s": 2.06, "resistivity_times_mean_free_path_1e-16_ohm_m2": 49.6, "lowest_plasma_frequency_eV": 1.22, "highest_plasma_frequency_eV": 1.97, "resistivity_times_mean_free_path_along_best_axis_1e-16_ohm_m2": 33.4, "resistivity_times_mean_free_path_along_worst_axis_1e-16_ohm_m2": 65.5}, "ground_state": {"method": "r²SCAN", "program": "dft", "energy_above_hull_meV_per_atom": 44, "magnetic_order": "antiferromagnetic"}, "notes_on_the_results": {"notes": ["The plasma frequency is 1.22 eV in the ab plane and 1.97 along c, with a root mean square of 1.51. On their own k-mesh, these sums have 0.22 states per eV and atom at the Fermi level.", "The resistivity times λ is 65.5 × 10⁻¹⁶ Ω m² in the ab plane and 33.4 along c, with a harmonic mean of 49.6.", "The remaining notes are on the crystal's structure and ground state.", "A non-collinear magnetic order, of which none was calculated, is likely to be lower.", "In its magnetic order, a distortion shifts atoms by up to 0.01 Å, which is averaged out in the structure that is given."]}, "run_times": {"this_property": ["r²SCAN single point with band energies, 11 runs (21 atoms, 384 k-points, spin-polarised): from 82 s (bands at 88 k-points) to 3.0 min (bands at 326 k-points) on 16 vCPUs (AMD EPYC), summing to 28 min.", "BoltzTraP2, band interpolation and Boltzmann transport, 4 runs (21 atoms, 14 bands): from 5 s (88 irreducible k-points) to 20 s (1,830 irreducible k-points) on 4 vCPUs (AMD EPYC), summing to 37 s.", "Together these used 7.5 vCPU-hours."]}}